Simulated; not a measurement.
{"formula": "Rb4AuH3", "space_group": "Pmmm", "property": "refractive index and optical absorption", "method": {"name": "r²SCAN+rVV10 by independent particles, moved to HSE06's gap, without excitons, local fields, phonons or spin–orbit coupling", "program": "dft", "known_error": "In our tests on 54 crystals with direct gaps over 1.2 eV, it missed the refractive index measured below the gap by 3% on average, while Abbe numbers were about a quarter too high, and absorption near the edge was often only half the measured."}, "notes": ["If p, d or f levels of Au form a band edge, spin–orbit coupling mixes them, which can brighten a weak or forbidden transition, though not one that parity forbids, and can shrink the spread between polarisations.", "The onsets share the error of HSE06's gap. In our tests on 150 semiconductors to which it gave 1 to 4 eV, HSE06 missed the measured gap by 0.3 eV on average, and was up to about 1 eV too narrow in ionic ones.", "Coordinates of k are in the reciprocal axes of the conventional cell.", "The remaining notes are on the crystal's structure and ground state.", "The gap in r²SCAN+rVV10 is typically 20 to 30% too narrow, by our tests.", "With spin–orbit coupling a gap in r²SCAN+rVV10 is usually too narrow, so it needn't be nearer the real one than the gap without."], "caution": "Some of these results are doubtful; see the notes after them.", "values": {"refractive_index_at_long_wavelengths": 1.8, "electronic_permittivity": 3.23, "refractive_index_at_589_nm": 1.9, "refractive_index_at_589_nm_by_polarisation": {"along a": 1.93, "along b": 1.9, "along c": 1.88}, "birefringence_at_long_wavelengths": 0.024, "birefringence_at_589_nm": 0.045, "abbe_number": 8.7, "onset_of_direct_absorption_at_1_per_μm_eV": 3.02, "onset_above_band_gap_eV": 0.26, "onset_of_direct_absorption_at_10_per_μm_eV": 3.45, "direct_absorption_at_589_nm_per_μm": 0, "efficiency_of_an_ideal_solar_cell_0.5_μm_thick_by_direct_absorption_percent": 5.2}, "structure": {"cell": {"a": 4.311, "b": 6.395, "c": 8.932}, "sites": [["Rb", "1a", 0, 0, 0], ["Rb", "1c", 0, 0, 0.5], ["Rb", "2t", 0.5, 0.5, 0.284], ["Au", "1e", 0, 0.5, 0], ["H", "1g", 0, 0.5, 0.5], ["H", "2s", 0.5, 0, 0.263]], "relaxed_in": "r²SCAN+rVV10", "starting_structure": "a calculated one from the Alexandria database"}, "ground_state": {"method": "r²SCAN+rVV10", "program": "dft", "energy_above_hull_meV_per_atom": 63, "magnetic_order": "none"}, "notes_on_the_results": {"notes": ["Every transition is moved up by 0.58 eV, which makes the least direct gap 2.76 eV, as in HSE06. That is also its band gap.", "The transition across r²SCAN+rVV10's least direct gap, at the zone-boundary point k = (0.5, 0.5, 0), is weak: its Kane energy 2|p|²/m is 0.44 eV, as a mean over polarisations (0.00 along a, 1.3 along b and 0.00 along c). The first transition at that point whose mean Kane energy is 1 eV or more lies 0.33 eV higher.", "Some polarisation reaches 1 per μm at 2.80 eV, and at 3.19 eV all of them do, a spread of 0.39 eV. By axis, it is first reached at 3.07 eV along a, 2.80 eV along b and 3.19 eV along c.", "Up to 10 eV, the mean ε₂, smoothed by 0.1 eV, has peaks of 3.8 at 5.0 eV, 3.1 at 6.1 eV and 2.1 at 7.5 eV.", "Sunlight (AM1.5G) offers 3.4 mA/cm² above the band gap of 2.76 eV, of which a film 500 nm thick on a mirror, with no reflection at its front, absorbs 2.3. With only the radiative loss of a perfect absorber with that gap, a film's efficiency would be 5.2%.", "Spin–orbit coupling, which is left out, narrows the least direct gap by 0.09 eV, and may move the onsets by as much. The Abbe number would be lower, with the edge so near to blue light."]}, "run_times": {"this_property": ["HSE06 single point with band energies (8 atoms, 54 k-points, bands at 5 k-points): 19 s on 16 vCPUs (Intel Xeon).", "r²SCAN+rVV10 single point with independent-particle optics (8 atoms, 80 k-points, 40-point k-mesh for the optics, 73 bands, k·p interpolation between the k-points): 52 s on 4 vCPUs (Intel Xeon).", "r²SCAN+rVV10 single point with independent-particle optics (8 atoms, 80 k-points, 1 k-point for the optics, 16 empty bands): 25 s on 4 vCPUs (Intel Xeon).", "Together these used 10 vCPU-minutes."]}}